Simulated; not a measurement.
{"step": "N–H → bare N + H in a nearby bond, in a cell of charge +1", "site": "a dangling bond on N, backed by two Si", "place": "0.9 Å into the amorphous Si₂N₂O from interface 1, Si(001) under Si₂N₂O", "stack": "Si₂N₂O on Si(001)", "series": ["H that leaves one passivated site, to end in a nearby bond (at H174, a dangling bond on N, backed by two Si) in a stack of Si₂N₂O on Si(001), by the charge", "the step X–H → bare X + H in a nearby bond, in a cell of charge +1 (X is the site's own atom), at the dangling bonds in a stack of Si₂N₂O on Si(001)"], "model": "The clean cell has 244 atoms and is 11.5 × 11.5 Å in the plane. It repeats 18 Å of Si and 10 Å of amorphous Si₂N₂O, with no vacuum. In the plane the Si has r²SCAN's lattice constant (a = 5.444 Å). The film is one small, fully bonded network of about 2.9 g/cm³, which stands in for the glass. The channel's atoms with one, two and three bonds to O or N number 2, 6 and 1 at interface 1, and 2, 6 and 1 at interface 2. The cell is one of 48 networks that were annealed by switching bonds under a model of springs, with eight H atoms on chosen sorts of site. The learned potential PET-MAD relaxed the lowest, and r²SCAN chose among eight for a low energy, a clean gap, a small field in the channel and a usual density. The first choice broke bonds as it aged, and this is a later one. The cell was aged until 47 anneals and pushes with PET-MAD proposed nothing that r²SCAN put 0.01 eV lower. r²SCAN then relaxed its atoms and its period. A real interface has many local structures, and this is only one.", "method": "Plane-wave PAW DFT in our DFT code, with waves that fade out about a cutoff of 510 eV and end at 561, the one k-point (¼, ¼, ¼) and 0.01 eV of Gaussian smearing. A model of springs sketched routes for this step, with its possible partners and the sides from which they meet. A learned potential followed those, and proposed 2 routes. The meta-GGA r²SCAN took a single point at each one's top, and relaxed the ends of each, with all atoms free in a fixed lattice. It ran a climbing-image nudged elastic band of five inner images on 1 of them. The screened hybrid HSE06 then relaxed that route's ends and band again. The values in the double range-separated hybrid HISS are single points on HSE06's structures. A charge's periodic images are removed by this study's own solution of Komsa and Pasquarello's model for layered dielectrics. A band edge is the bulk's in the same functional, lined up by the potential in its layer. Every functional's start, top and end were solved with a search for lower electronic states. This is one step at one site of one model, and another mechanism can be lower. The energies have no vibrations, tunnelling or temperature.", "known_errors": "Against 10 measured activation energies of H₂'s reaction with dangling bonds and of the H's loss, with zero-point terms, HSE06 was 0.35 eV off on average (16% of their size). That missed our marks, but beat predicting no change between like cases. The others' mean misses were: HISS 0.36 eV (17%), r²SCAN 0.39 eV (18%). At the Si and Ge of a channel, its barriers counted from H₂ in the gas were on average 0.33 eV too low (21%), and its energies to free an H atom 0.48 eV too high (18%). Some of the measured barriers count from H₂ dissolved in the oxide, which could move that first error by 0.1 eV (6%) either way. Those are all in Si, SiGe, SiC or SiO₂, and no other material's, passivant's or step's energy was checked. In 162 cases drawn at random, a wider search from another seed found a top over 0.1 eV lower in r²SCAN for 11, by up to 1.05 eV (65% of its barrier). In 124 cases, VASP's r²SCAN barrier on the same structures differed by 0.01 eV on average (0.9%).", "notes": ["In HSE06 N173 doesn't end bare, but bonded to Si116 too.", "In HSE06 the program warned that an end may lie above its minimum, which would make the barrier from it too low.", "In HSE06 the path dips at least 0.10 eV under its start on that side of the top, so the barrier from that dip is higher.", "In HSE06, HISS and r²SCAN the start has a hole in the stack's own bands, or on atoms further from the site. Its energy then may depend on this thin cell, so no barrier or reaction energy uses it."], "conventions": "The reaction energy is the end's less the start's. Each is this route's own local minimum, with the reactants or the products side by side, and their lowest form can lie well under it. Atoms keep their numbers in the clean stack, but for added ones and the site's own H, which follow those, and z runs across the layers. Each near atom is given in one periodic image, so a bond may cross the cell's edge. An IAO charge is an atom's charge in our DFT code's intrinsic atomic orbitals. This thin cell's gap is wider than the bulk's, so it can hold a carrier on atoms that it would leave in a thick layer.", "bonds_in_HSE06": {"broken": ["Si107–Si116", "N173–H245"], "formed": ["Si107–H245", "Si116–N173", "Si116–H245"]}, "reverse_barrier_eV": {"HSE06": 0.58, "HISS": 0.72, "r²SCAN": 0.54}, "eV over the neutral passivated site alone and a hole at the valence edge of Si": {"top": {"HSE06": 2.55, "HISS": 2.64, "r²SCAN": 2.59}, "end": {"HSE06": 1.97, "HISS": 1.92, "r²SCAN": 2.04}}, "paths": {"HSE06": {"distance_along_it_angstrom": [0.0, 0.56, 1.36, 2.13, 2.84, 3.55, 4.34], "uncorrected_energy_eV": [0.0, -0.1, 0.39, 1.92, 1.59, 1.36, 1.34], "lengths_angstrom": {"Si107–Si116": [2.34, 2.33, 2.38, 2.57, 2.87, 2.85, 2.96], "Si107–H245": [2.94, 2.85, 2.24, 1.64, 1.52, 1.56, 1.58], "Si116–Si118": [2.28, 2.41, 2.45, 2.38, 2.37, 2.39, 2.39], "Si116–N173": [2.76, 2.46, 2.33, 2.09, 1.86, 1.81, 1.78], "Si116–H245": [2.94, 2.75, 2.13, 1.7, 1.6, 1.63, 1.58], "Si118–H245": [2.26, 2.32, 2.28, 2.6, 2.84, 2.92, 3.36], "N173–H245": [1.01, 1.01, 1.03, 1.63, 2.08, 2.42, 2.64]}}, "r²SCAN": {"distance_along_it_angstrom": [0.0, 0.69, 1.35, 2.03, 2.7, 3.4, 4.16], "uncorrected_energy_eV": [0.0, 0.14, 0.78, 1.97, 1.7, 1.46, 1.42], "lengths_angstrom": {"Si107–Si116": [2.34, 2.34, 2.41, 2.59, 2.87, 2.9, 2.97], "Si107–H245": [2.94, 2.59, 2.12, 1.62, 1.53, 1.55, 1.58], "Si116–Si118": [2.29, 2.42, 2.45, 2.38, 2.34, 2.37, 2.4], "Si116–N173": [2.77, 2.5, 2.32, 2.25, 1.94, 1.82, 1.79], "Si116–H245": [2.94, 2.55, 2.02, 1.69, 1.6, 1.61, 1.57], "Si118–H245": [2.26, 2.28, 2.27, 2.55, 2.78, 2.99, 3.39], "N173–H245": [1.01, 1.01, 1.06, 1.72, 2.1, 2.45, 2.63]}}}, "hydrogen's_vibrations_in_r²SCAN": {"moving_atoms_with_all_others_held": ["H245"], "harmonic_modes_per_cm": {"start": [591, 1014, 3429], "top": [274, 856, 1408], "end": [437, 956, 2037]}, "note": "The top's unstable mode needs atoms that are held here, so it isn't among these, and the top's zero-point term keeps a mode too many.", "zero_point_energy_to_add_eV": {"barrier": {"H": -0.155, "D": -0.109}, "reverse_barrier": {"H": -0.055, "D": -0.039}, "reaction_energy": {"H": -0.099, "D": -0.07}}}, "rates": {"about": "Estimates as (kT/h) exp(−barrier/kT), with any zero-point term above, and with no entropy or tunnelling. They are for atoms that already lie as at that end, so the supply of a reactant isn't in them. A barrier under 0.15 eV has none, nor has a path with no top between its ends, or an end that is held or that lies over a dip. The isotope ratio is from the harmonic partition functions of the modes above. An error of 0.1 eV is a factor of 18 at 125 °C, and of 6 at 400 °C.", "reverse at 125 °C": {"log10_per_second": {"HSE06": 6.3, "HISS": 4.5, "r²SCAN": 6.8}, "spread_in_decades": 2.3, "rate_over_that_with_D_for_every_moving_H": 1.5}, "reverse at 400 °C": {"log10_per_second": {"HSE06": 9.2, "HISS": 8.2, "r²SCAN": 9.5}, "spread_in_decades": 1.3, "rate_over_that_with_D_for_every_moving_H": 1.2}}, "electrons_in_HSE06": {"gap of Si, eV": 1.13, "start": {"iao_charges": {"H245": 0.28, "N173": -1.0, "Si116": 0.33, "Si118": 0.86}, "hirshfeld_spins": {"Si84": 0.02, "Si15": 0.01, "Si28": 0.01, "Si108": 0.01}}, "top": {"iao_charges": {"H245": 0.1, "N173": -1.04, "Si116": 0.68, "Si118": 0.92}, "hirshfeld_spins": {"N173": 0.21, "Si118": 0.18, "Si116": 0.18, "Si101": 0.1}, "localised orbitals over the valence edge of Si": [{"eV": -0.29, "spin": "up", "filling": 1.0, "largest_shares": {"Si116": 0.14, "Si118": 0.13, "N173": 0.12, "Si101": 0.09}}, {"eV": 0.99, "spin": "down", "filling": 0.0, "largest_shares": {"Si116": 0.15, "N173": 0.14, "Si118": 0.13, "Si101": 0.08}}]}, "end": {"iao_charges": {"H245": -0.13, "N173": -1.1, "Si116": 0.91, "Si118": 0.86}, "hirshfeld_spins": {"Si118": 0.27, "Si116": 0.15, "N173": 0.09, "Si101": 0.07}, "localised orbitals over the valence edge of Si": [{"eV": 0.12, "spin": "up", "filling": 1.0, "largest_shares": {"Si118": 0.23, "Si116": 0.12, "N173": 0.08, "Si101": 0.08}}]}}, "ends_in_HSE06": {"start": [{"atom": "H245", "bonds_angstrom": {"N173": 1.01}}, {"atom": "N173", "bonds_angstrom": {"H245": 1.01, "Si207": 1.732, "Si118": 1.745}, "bond_angles_degrees": [107.4, 113.2, 118.1]}, {"atom": "Si116", "bonds_angstrom": {"N156": 1.826, "Si118": 2.281, "Si101": 2.339, "Si107": 2.344}, "bond_angles_degrees": [98.3, 102.5, 104.7, 106.8, 113.8, 127.8]}, {"atom": "Si118", "bonds_angstrom": {"N173": 1.745, "N138": 1.756, "Si116": 2.281, "Si115": 2.452}, "bond_angles_degrees": [85.6, 105.8, 108.1, 109.2, 115.7, 125.2]}], "end": [{"atom": "H245", "bonds_angstrom": {"Si107": 1.576, "Si116": 1.579}, "bond_angles_degrees": [139.2]}, {"atom": "N173", "bonds_angstrom": {"Si118": 1.727, "Si207": 1.754, "Si116": 1.782}, "bond_angles_degrees": [85.9, 92.2, 128.2]}, {"atom": "Si116", "bonds_angstrom": {"H245": 1.579, "N156": 1.741, "N173": 1.782, "Si101": 2.399}, "bond_angles_degrees": [83.6, 88.6, 103.1, 115.0, 127.0, 137.5]}, {"atom": "Si118", "bonds_angstrom": {"N138": 1.727, "N173": 1.727, "Si115": 2.407}, "bond_angles_degrees": [109.0, 118.3, 131.8]}]}, "near_atoms_in_HSE06_angstrom": {"start": {"H245": [-0.38, -0.69, 1.36], "N173": [0.34, -0.34, 1.97], "Si107": [-0.33, 0.27, -1.42], "Si116": [1.63, 0.74, -0.22], "Si111": [-2.3, 0.71, -0.1], "Si118": [1.87, -0.91, 1.33], "N156": [1.17, 2.11, 0.91], "Si207": [0.35, 1.35, 2.35], "O227": [-2.55, -0.23, 1.27], "Si98": [-0.26, -1.7, -2.68], "N137": [-1.62, -2.78, 1.48], "O221": [-1.13, 1.91, 2.76], "Si115": [1.8, -3.06, 0.17], "Si210": [-2.44, -1.52, 2.3], "Si96": [-0.25, 2.07, -2.94], "Si101": [3.59, 0.53, -1.49], "Si117": [1.44, 3.63, 0.03], "N138": [3.08, -0.43, 2.51], "O231": [-1.71, -1.02, 3.7], "N131": [1.3, 1.31, 3.79], "Si108": [-0.27, 3.89, -1.55], "Si180": [2.91, 0.93, 3.58], "H119": [2.12, -4.14, 1.12], "N157": [5.29, -1.17, 0.88], "Si216": [4.73, -0.92, 2.54]}, "top, those over 0.1 Å from the start": {"H245": [0.0, 0.0, 0.0], "N173": [0.49, -0.11, 1.55], "Si107": [-0.54, 0.28, -1.53], "Si116": [1.49, 0.8, -0.04], "Si111": [-2.43, 0.74, -0.09], "Si118": [1.92, -1.02, 1.42], "N156": [1.17, 2.25, 0.9], "Si101": [3.45, 0.49, -1.42], "Si117": [1.44, 3.76, -0.01], "O231": [-1.58, -0.96, 3.65]}, "end, those over 0.1 Å from the start": {"H245": [0.77, 0.65, -1.2], "N173": [0.66, 0.02, 1.36], "Si107": [-0.7, 0.29, -1.64], "Si116": [1.6, 0.9, 0.12], "Si111": [-2.38, 0.76, -0.04], "Si118": [2.0, -1.08, 1.4], "N156": [1.22, 2.38, 0.95], "Si207": [0.42, 1.47, 2.31], "Si96": [-0.37, 2.15, -3.03], "Si101": [3.48, 0.49, -1.31], "Si117": [1.44, 3.83, -0.03], "N138": [3.13, -0.54, 2.59], "O231": [-1.54, -0.96, 3.65], "N131": [1.29, 1.21, 3.78]}}, "run_times": ["r²SCAN relaxation in our DFT code (244 atoms): 43 s on 16 vCPUs (AMD EPYC).", "r²SCAN single point with a search for lower states in our DFT code, 4 runs (244 atoms): 87 to 608 s each on 16 vCPUs (AMD EPYC, Intel Xeon).", "sketches of the reaction's routes from a model of springs: 3 s on 2 vCPUs (Intel Xeon).", "searches for saddles and their ends with a learned potential, and not DFT (244 atoms): 56 s on one shared H100.", "r²SCAN single point in our DFT code, 2 runs (244 atoms): 114 to 118 s each on 16 vCPUs (Intel Xeon 6975P-C).", "r²SCAN relaxation of a reaction's end in our DFT code, 4 runs (244 atoms): 148 to 592 s each on 16 vCPUs (AMD EPYC, Intel Xeon).", "r²SCAN elastic band in our DFT code (244 atoms): 4,534 s on 16 vCPUs (Intel Xeon).", "HSE06 relaxation in our DFT code (244 atoms): 251 s on 16 vCPUs (AMD EPYC).", "HSE06 single point with a search for lower states in our DFT code (244 atoms): 364 s on 32 vCPUs (AMD EPYC).", "HSE06 relaxation of a reaction's end in our DFT code, 2 runs (244 atoms): 487 to 1,242 s each on 16 vCPUs (AMD EPYC, Intel Xeon).", "HSE06 elastic band in our DFT code (244 atoms): 15,240 s on 32 vCPUs (Intel Xeon).", "HSE06 single point with a search for lower states in our DFT code, 3 runs (244 atoms): 33 to 34 s each on one H100.", "HISS single point with a search for lower states in our DFT code, 3 runs (244 atoms): 45 to 70 s each on one H100.", "HISS single point with a search for lower states in our DFT code (244 atoms): 365 s on 32 vCPUs (AMD EPYC).", "r²SCAN displacements of hydrogen in our DFT code, 3 runs (244 atoms): 219 to 542 s each on 16 vCPUs (AMD EPYC, AMD EPYC 9755, Intel Xeon)."]}